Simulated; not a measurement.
{"formula": "Mn3BrCl7", "space_group": "P3m1", "property": "plasma frequency and Fermi velocity", "method": {"name": "r²SCAN+U+rVV10 (U = 1.7 eV on Mn)", "program": "The DFT code and BoltzTraP2 26.3.1", "known_error": "In our tests on 28 metals, its plasma frequencies missed the measured ones by 13% in the median and were mostly too high, most of all in the magnets Fe and FeSn, at 1.7 and 2.6 times the measured."}, "notes": ["BoltzTraP2 interpolated the bands from 287 irreducible k-points. The sums over the Fermi surface are at 300 K, without spin–orbit coupling. The plasma frequency is Drude's, unscreened. All electrons are taken to have one mean free path λ, which isn't calculated. Correlations that make electrons heavier are left out.", "These figures depend on the U, and this method can leave a real Mott insulator metallic.", "These are the figures of the magnetic order that is given, and can change much with that order.", "The remaining notes are on the crystal's structure and ground state.", "r²SCAN+U+rVV10 can choose the wrong magnetic order, or give one to a crystal that really has none."], "caution": "The crystal's structure or ground state is in some doubt; see the notes after the results.", "values": {"plasma_frequency_eV": 0.83, "rms_fermi_velocity_1e5_m_per_s": 1.0, "resistivity_times_mean_free_path_1e-16_ohm_m2": 76.8, "lowest_plasma_frequency_eV": 0.23, "highest_plasma_frequency_eV": 1.0, "resistivity_times_mean_free_path_along_best_axis_1e-16_ohm_m2": 53.2, "resistivity_times_mean_free_path_along_worst_axis_1e-16_ohm_m2": 673, "spin_polarisation_of_current_percent": 100}, "structure": {"cell": {"a": 7.165, "c": 5.991}, "sites": [["Mn", "3d", 0.1678, 0.8322, 0], ["Br", "1a", 0, 0, 0.284], ["Cl", "1b", "1/3", "2/3", 0.7454], ["Cl", "3d", 0.4911, 0.5089, 0.2173], ["Cl", "3d", 0.8412, 0.1588, 0.7875]], "relaxed_in": "r²SCAN+U+rVV10 (U = 1.7 eV on Mn)", "starting_structure": "a calculated one from the Alexandria database"}, "ground_state": {"method": "r²SCAN+U+rVV10", "program": "dft", "energy_above_hull_meV_per_atom": 80, "magnetic_order": "ferromagnetic", "kind_of_order_is_decided_in_this_method": false}, "notes_on_the_results": {"notes": ["The plasma frequency is 1.00 eV in the ab plane and 0.23 along c, with a root mean square of 0.83.", "The resistivity times λ is 53.2 × 10⁻¹⁶ Ω m² in the ab plane and 673 along c, with a harmonic mean of 76.8.", "The mean plasma frequency is 0.83 eV for the majority spin and 0.00 eV for the minority spin, which add in squares. In these sums the two spins have 0.64 and 0.00 states per eV and atom. With one relaxation time, the current's spin polarisation is 100%, in favour of the majority spin.", "The remaining notes are on the crystal's structure and ground state.", "The magnetic order is undecided, since the lowest states are too close to rank with confidence.", "The crystal comes out as a metal with its U, which suits insulators: a U favours moments, and an order of charges or orbitals that would open a gap can be missed."]}, "run_times": {"this_property": ["r²SCAN+U+rVV10 single point with band energies, 5 runs (11 atoms, 480 k-points, spin-polarised): from 22 s (bands at 51 k-points) to 85 s (bands at 320 k-points) on 16 vCPUs, summing to 4.7 min.", "BoltzTraP2, band interpolation and Boltzmann transport, 3 runs (11 atoms, 6 bands): from 3 s (51 irreducible k-points) to 3 s (287 irreducible k-points) on 4 vCPUs, summing to 9 s.", "Together these used 76 vCPU-minutes."]}}